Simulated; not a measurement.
{"property": "binding energies and charge levels of a defect pair", "host": "β-Ga₂O₃", "formula": "Ga2O3", "space_group": "C2/m", "defect": "Fe on a site of Ga next to Mg on a site of Ga", "symbol": "Fe_Ga–Mg_Ga", "method": "The defects' values and the gaps are calculated by DFT, and not measured. The main ones are the hybrid HSE06's, with PBE0's and r²SCAN's beside them where those were obtained. The program is the DFT code, a plane-wave PAW code, at 420 eV, with one mean-value k-point in each supercell. In every functional the cell is held at r²SCAN's lattice, and the host's sites and the distances between them are r²SCAN's. At each charge r²SCAN relaxed many starts in the small cell (sites, bonds made or broken, spins and random moves), and the best of those in the main cell. HSE06 then relaxed the best few at the charges that might be stable, with further starts where a carrier might settle on one atom. PBE0, whose gap is wider, relaxed HSE06's lowest states again. Charged cells have Kumagai and Oba's correction (Phys. Rev. B 89, 195205), by our own code, with the static permittivity. Band edges are the perfect crystal's in the same functional, a hybrid's from a coarse mesh plus r²SCAN's change to a fine one, and they aren't shifted to the measured gap. As a check of the size, r²SCAN's lowest structures were relaxed again in the large cell. There is no spin–orbit coupling, dispersion term or vibrational energy. Each run's spin is collinear and fixed. Open shells with no net spin were tried only on dangling bonds in a covalent crystal, or where some moments had turned over by themselves. Holes on separate anions were mostly tried only with parallel spins, so their net spin is undecided.", "known_error": "Against 60 measured levels of pairs, most of them in Si and none a deep one in an oxide, this method's HSE06 missed by 0.09 eV on average and by at most 0.42, so close levels or spins may be in the wrong order, and 14 of the 60 came out metastable or at or beyond a band's edge. Against 18 measured binding energies HSE06 missed by 0.21 eV on average and by at most 0.74, nearly always binding too strongly. Other functionals' values weren't checked against measurements. Levels in wide-gap oxides and nitrides are probably less sure, since they move with the share of exact exchange. The large cell moved about 95% of r²SCAN's levels and bindings by 0.09 eV or less, though it tends to move a layered host's further. Searching 61 defects again, with three times the random moves, found a lower state in HSE06 for 5 of them, by 0.2 to 0.5 eV, and at 7 of 183 stable charges.", "definitions": "The two parts are nearest neighbours of their kinds of site, and an interstitial lies beside its partner or on an atom beside it. A binding energy is the separate parts' energy less the pair's, so it's positive where they attract. At a fixed charge the parts share it in the cheapest way that their counted states allow, which may leave a hole (h⁺) or an electron (e⁻) to the crystal. At a given Fermi level each has its own stable charge, and electrons come and go at that level. A neutral defect is the lowest of its neutral state and its charged ones with their carriers given to the crystal, at the band's edge or self-trapped. Each charge has the lowest sites, shape and spin that were found for it, so a level may join states on unlike sites. Levels are thermodynamic. Stable charges, structures and unlabelled values are HSE06's. A level at or just beyond an edge is of a localised state, and may lie inside the real gap, above all where HSE06's is too narrow. Another functional's values are for the same charges, from its own valence band, and may lie outside its own gap. They're left out where no such state was obtained in it, or its lowest isn't counted. A state isn't counted if a carrier has over 30% of its weight spread on the far half of the atoms, so shallow, hydrogen-like levels are missing, and such a donor or acceptor shows as charged across the gap. Nor is one in which the host breaks down at an extreme charge, by joining its anions with more holes than the parts bring or by further atoms leaving their sites, though most that have a milder charge's shape do count, as do most pairs with v_O at +2. Such states weren't searched in full. A state's energy is its cell's less the perfect cell's, with its electrons exchanged at the valence band's top and no reservoir for its atoms. Its nearest atoms are in Å from its middle. An atom's moment is the spin in its share of the cell, which can be a neighbour's dangling bond's. A small v is a vacancy.", "notes_with_values_in_HSE06_unless_they_name_another_method": ["Some of these results are doubtful; see the notes after them."], "band_gap_eV": {"HSE06": 4.18, "PBE0": 4.9, "r2SCAN": 3.03}, "binding_energies": {"at_fixed_charge": [{"reaction": "Fe_Ga(+1) + Mg_Ga(0) → Fe_Ga–Mg_Ga(+1)", "binding_eV": {"HSE06": 0.45, "PBE0": 0.43, "r2SCAN": 0.8, "r2SCAN_in_the_large_cell": 0.78}}, {"reaction": "Fe_Ga(0) + Mg_Ga(0) → Fe_Ga–Mg_Ga(0)", "binding_eV": {"HSE06": 0.44, "PBE0": 0.43, "r2SCAN": 0.83, "r2SCAN_in_the_large_cell": 0.81}}, {"reaction": "Fe_Ga(0) + Mg_Ga(-1) → Fe_Ga–Mg_Ga(-1)", "binding_eV": {"HSE06": 0.04, "PBE0": 0.04, "r2SCAN": 0.05, "r2SCAN_in_the_large_cell": 0.05}}], "by_fermi_level_in_HSE06": [{"fermi_level": "the host's own trapped hole's", "reaction": "Fe_Ga(+1) + Mg_Ga(+1) + e⁻ → Fe_Ga–Mg_Ga(+1)", "binding_eV": {"HSE06": 0.29}}, {"fermi_level": "mid-gap", "reaction": "Fe_Ga(0) + Mg_Ga(-1) → Fe_Ga–Mg_Ga(-1)", "binding_eV": {"HSE06": 0.04}}, {"fermi_level": "the conduction band's bottom", "reaction": "Fe_Ga(-1) + Mg_Ga(-1) → Fe_Ga–Mg_Ga(-1) + e⁻", "binding_eV": {"HSE06": -0.35}}], "between_neutral_defects_in_HSE06": {"binding_eV": {"HSE06": 0.44}, "with_their_carriers_in_the_crystal": []}}, "stable_charges_in_HSE06": [1, 0, -1], "charge_transition_levels": [{"transition": "(+1/0)", "above_valence_band_eV": {"HSE06": 0.65, "PBE0": 1.02, "r2SCAN": 0.56, "r2SCAN_in_the_large_cell": 0.55}, "below_conduction_band_in_HSE06_eV": 3.53}, {"transition": "(0/-1)", "above_valence_band_eV": {"HSE06": 1.19, "PBE0": 1.56, "r2SCAN": 1.01, "r2SCAN_in_the_large_cell": 1.01}, "below_conduction_band_in_HSE06_eV": 3.0}], "parts_alone": {"Fe_Ga": {"stable_charges_in_HSE06": [1, 0, -1], "charge_transition_levels": [{"transition": "(+1/0)", "above_valence_band_eV": {"HSE06": 0.64, "PBE0": 1.02, "r2SCAN": 0.58, "r2SCAN_in_the_large_cell": 0.58}, "below_conduction_band_in_HSE06_eV": 3.54}, {"transition": "(0/-1)", "above_valence_band_eV": {"HSE06": 3.79, "PBE0": 4.17, "r2SCAN": 3.19, "r2SCAN_in_the_large_cell": 3.18}, "below_conduction_band_in_HSE06_eV": 0.39}]}, "Mg_Ga": {"stable_charges_in_HSE06": [1, 0, -1], "charge_transition_levels": [{"transition": "(+1/0)", "above_valence_band_eV": {"HSE06": 0.39, "PBE0": 0.77}, "below_conduction_band_in_HSE06_eV": 3.79}, {"transition": "(0/-1)", "above_valence_band_eV": {"HSE06": 0.79, "PBE0": 1.18, "r2SCAN": 0.24, "r2SCAN_in_the_large_cell": 0.24}, "below_conduction_band_in_HSE06_eV": 3.4}]}}, "states": [{"method": "HSE06", "charge": 1, "stable_for_fermi_levels_eV": [0.0, 0.65], "net_spin_μB": 3, "structure": "One Mg lies on a 6-fold site of Ga, with 6 O at 1.97 to 2.20 Å. One Fe lies on a 6-fold site of Ga, with 6 O at 1.75 to 1.98 Å. Those two atoms are 3.08 Å apart. Its largest moments, in μB, are 2.83 on Fe and 0.15 on O.", "energy_eV": {"HSE06": 1164.208}, "of_which_Kumagai_Oba_correction_eV": 0.126, "nearest_atoms": ["Mg 0.00 -1.54 0.01", "Fe 0.00 1.54 -0.01", "O 0.32 0.26 -1.16", "O 0.28 2.95 -1.13", "O -1.83 1.54 -0.33", "O 1.82 1.57 0.56", "O -0.16 0.20 1.34", "O -1.93 -1.48 -0.38", "O -0.18 2.98 1.33", "O 0.41 -3.07 -1.21", "O 1.92 -1.44 0.70", "O -0.14 -3.07 1.41"], "next_state_found": {"method": "HSE06", "higher_by_eV": {"HSE06": 0.15}, "net_spin_μB": 5, "structure": "One Fe lies on a 6-fold site of Ga, with 6 O at 1.79 to 2.09 Å. One Mg lies on a 6-fold site of Ga, with 6 O at 1.97 to 2.13 Å. Those two atoms are 2.99 Å apart. Its largest moments, in μB, are 3.60 on Fe, 0.88 on O, 0.14 on O and 0.10 on O."}}, {"method": "HSE06", "charge": 0, "stable_for_fermi_levels_eV": [0.65, 1.19], "net_spin_μB": 4, "structure": "One Fe lies on a 6-fold site of Ga, with 6 O at 1.79 to 2.10 Å. One Mg lies on a 6-fold site of Ga, with 6 O at 1.99 to 2.16 Å. Those two atoms are 3.05 Å apart. Its largest moments, in μB, are 3.60 on Fe, 0.14 on O and 0.10 on O.", "energy_eV": {"HSE06": 1164.857}, "of_which_Kumagai_Oba_correction_eV": 0, "nearest_atoms": ["Fe -0.01 1.53 -0.01", "Mg 0.01 -1.53 0.01", "O 0.35 0.22 -1.17", "O 0.32 2.98 -1.16", "O -0.14 0.14 1.37", "O -0.16 2.97 1.32", "O -1.95 1.53 -0.37", "O -1.94 -1.49 -0.39", "O 0.42 -3.08 -1.21", "O 1.95 -1.48 0.70", "O 1.97 1.55 0.68", "O -0.13 -3.09 1.41"], "next_state_found": {"method": "HSE06", "higher_by_eV": {"HSE06": 0.09}, "net_spin_μB": 4, "structure": "One Fe lies on a 6-fold site of Ga, with 6 O at 1.86 to 2.17 Å. One Mg lies on a 6-fold site of Ga, with 6 O at 1.98 to 2.19 Å. Those two atoms are 3.09 Å apart. Its largest moments, in μB, are 3.62 on Fe and 0.18 on O."}}, {"method": "HSE06", "charge": -1, "stable_for_fermi_levels_eV": [1.19, 4.18], "net_spin_μB": 5, "structure": "One Fe lies on a 6-fold site of Ga, with 6 O at 1.89 to 2.17 Å. One Mg lies on a 6-fold site of Ga, with 6 O at 2.00 to 2.14 Å. Those two atoms are 3.01 Å apart. Its largest moments, in μB, are 4.28 on Fe, 0.18 on O, 0.12 on O and 0.10 on O.", "energy_eV": {"HSE06": 1166.043}, "of_which_Kumagai_Oba_correction_eV": 0.16, "nearest_atoms": ["Fe 0.00 1.51 -0.02", "Mg 0.00 -1.51 0.02", "O 0.40 0.08 -1.20", "O -1.95 1.54 -0.33", "O 0.34 3.10 -1.16", "O -1.97 -1.49 -0.34", "O 0.40 -3.09 -1.18", "O 1.93 1.57 0.72", "O -0.15 0.07 1.46", "O 1.95 -1.50 0.76", "O -0.15 -3.09 1.45", "O -0.16 3.11 1.43"], "next_state_found": {"method": "HSE06", "higher_by_eV": {"HSE06": 0.05}, "net_spin_μB": 5, "structure": "One Fe lies on a 6-fold site of Ga, with 6 O at 1.96 to 2.14 Å. One Mg lies on a 6-fold site of Ga, with 6 O at 2.00 to 2.15 Å. Those two atoms are 3.10 Å apart. Its largest moments, in μB, are 4.30 on Fe, 0.13 on O, 0.12 on O, 0.10 on O and 0.10 on O."}}, {"method": "HSE06", "charge": -2, "stable_for_fermi_levels_eV": null, "net_spin_μB": 4, "structure": "One Fe lies on a 6-fold site of Ga, with 6 O at 2.02 to 2.24 Å. One Mg lies on a 6-fold site of Ga, with 6 O at 2.01 to 2.17 Å. Those two atoms are 3.08 Å apart. Its largest moments, in μB, are 3.67 on Fe.", "energy_eV": {"HSE06": 1170.32}, "of_which_Kumagai_Oba_correction_eV": 0.644}], "search": {"charges_tried": [-3, -2, -1, 0, 1, 2], "r2SCAN_relaxations_in_the_small_cell": 341, "r2SCAN_relaxations_in_the_main_cell": 30, "HSE06_relaxations": 36}, "host_crystal": {"lattice": "relaxed in r²SCAN", "primitive_cell_Å": ["0.0000 3.0389 0.0000", "-1.3883 0.0000 5.6397", "6.1273 -1.5195 0.0024"], "atoms_Å": ["Ga 0.7000 0.0000 1.6630", "Ga 4.0390 1.5195 3.9792", "Ga 3.9246 0.0000 1.0480", "Ga 0.8144 1.5195 4.5941", "O 1.1667 0.0000 3.4363", "O 3.5723 1.5195 2.2059", "O 2.0360 0.0000 0.3591", "O 2.7030 1.5195 5.2830", "O 5.0319 0.0000 4.2674", "O -0.2929 1.5195 1.3748"], "static_permittivity_in_r2SCAN_xx_yy_zz": [10.2, 10.4, 12.2], "supercells": {"small": {"atoms": 80, "nearest_image_Å": 9.5}, "main": {"atoms": 170, "nearest_image_Å": 12.6, "matrix": [[-2, -2, -1], [-4, 1, 0], [1, -1, -2]], "k_point": [0.23, -0.188, -0.083]}, "large": {"atoms": 340, "nearest_image_Å": 16.3}}}, "notes_on_the_results": {"notes_with_values_in_HSE06_unless_they_name_another_method": ["Fe_Ga(+1) has another spin within 0.1 eV, so its spin is undecided.", "In HSE06 the host traps a hole by itself, 0.24 eV from the band's edge, so a further one that a defect holds no more than 0.05 eV deeper isn't counted."]}, "run_times": ["search of many r²SCAN relaxations, four at a time, in the small cell, 8 runs (80 atoms): 965 to 2,778 s each on 16 vCPUs (AMD EPYC).", "r²SCAN relaxation, in the main cell, 31 runs: 52 to 723 s each on 8 vCPUs (AMD EPYC, Intel Xeon).", "HSE06 band edges, in the primitive cell (10 atoms): 16 s on 32 vCPUs (AMD EPYC).", "r²SCAN band edges, in the primitive cell, 2 runs (10 atoms): 4 to 44 s each on 32 vCPUs (AMD EPYC).", "HSE06 relaxation, in the main cell, 37 runs: 7 to 24 s each on one H100.", "r²SCAN relaxation, in the large cell: 58 s on 32 vCPUs (AMD EPYC).", "r²SCAN relaxation, in the large cell, 5 runs: 10 to 12 s each on one H100.", "PBE0 relaxation, in the main cell, 6 runs: 7 to 14 s each on one H100.", "PBE0 band edges, in the primitive cell (10 atoms): 13 s on 32 vCPUs (AMD EPYC)."]}